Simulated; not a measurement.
{"formula": "MnCO3", "space_group": "R-3c", "property": "relaxed structure and ground state", "method": {"name": "r²SCAN", "program": "ABINIT 10.8.3", "in_general": "The crystal is relaxed with density functional theory in ABINIT, a plane-wave PAW code, using r²SCAN, a meta-GGA functional, with spin. DFT starts from a learned potential's guess (PET-MAD or PET-OMat) where that lies near the starting structure, and from the starting structure too where the guess goes far. A few collinear magnetic orders are tried wherever a moment survives, and the relaxation keeps the starting symmetry unless such an order lowers it. All this is at 0 K, for perfectly ordered crystals, without zero-point energy, spin–orbit coupling, a Hubbard U or long-range dispersion forces. ABINIT's PAW files are the JTH set, which was made with PBE.", "caveats": ["With this program's PAW files, the formation energies of some oxides, nitrides and fluorides lay 0.04 to 0.07 eV per atom from another program's in tests."]}, "values": {"volume_Å3_per_atom": 10.24, "density_g_per_cm3": 3.73, "formation_energy_eV_per_atom": -1.737, "band_gap_eV": 3.44, "least_direct_gap_eV": 3.48, "magnetic_order": "antiferromagnetic", "net_spin_moment_μB_per_formula_unit": 0.0, "largest_atomic_spin_moment_μB": 4.26}, "structure": {"cell": {"a": 4.768, "c": 15.593}, "sites": [["Mn", "6b", 0, 0, 0], ["C", "6a", 0, 0, 0.25], ["O", "18e", 0.2699, 0, 0.25]], "relaxed_in": "r²SCAN", "starting_structure": "a measured one from the Crystallography Open Database", "before_relaxation": {"space_group": "R-3c", "cell": {"a": 4.773, "c": 15.642}, "sites": [["Mn", "6b", 0, 0, 0], ["C", "6a", 0, 0, 0.25], ["O", "18e", 0.2695, 0, 0.25]]}}, "measured": ["Measured at an unlisted temperature: a = 4.773 Å and c = 15.642 Å (Maslen et al., Acta Crystallographica B, 1995; COD 2101387). The relaxed volume is 0.5% smaller. In the measured cell, the relaxed fractional coordinates put every atom within 0.01 Å of its measured place."], "notes_on_the_results": {"notes": ["Relaxed MnCO₃: space group R-3c, 10 atoms in the primitive cell, 10.24 Å³ per atom, 3.73 g/cm³", "Neighbours: Mn has 6 O at 2.19 Å [MnO₆ octahedron]. C has 3 O at 1.29 Å. O has 1 C at 1.29 Å and 2 Mn at 2.19 Å. The shortest Mn–Mn distance is 3.79 Å.", "Formation energy: −1.737 eV per atom, from antiferromagnetic δ-Mn (space group Im-3m, lower in r²SCAN than its usual form), graphite (space group P6_3/mmc) and O₂ molecules.", "Magnetism: antiferromagnetic, with no net moment. Spins are opposed in all of the Mn–Mn pairs at 3.79 Å and in none at 4.77 Å. The spins form alternating (001) layers, 2.6 Å apart. The moments within atomic spheres, whose radii are about 0.4 of each atom's shortest bond and so grow with it, are Mn ±4.26 μB.", "This is the lowest state found from six collinear starts. On the structure relaxed from parallel spins, rougher runs with fewer k-points give the states these energies in meV per Mn, by the share of Mn–Mn pairs that are opposed: this order (all at 3.79 Å and none at 4.77 Å), −20; half at 3.79 Å and 2/3 at 4.77 Å, −14.0; parallel, 0; half at 3.79 Å and none at 4.77 Å, +14.7. With each relaxed and with the full k-points, this state lies 21 meV per Mn below parallel spins. The list leaves out further states, from +16.9 up.", "Band gap (r²SCAN): 3.44 eV, indirect, from the zone-boundary point k = (0.5, 0, 0.5) to the zone-boundary point k = (0, 0, 1.5). The least direct gap is 3.48 eV, at the zone-boundary point k = (0, 0, 1.5). Here k is in the reciprocal axes of the conventional cell."]}, "run_times": {"this_calculation": ["ABINIT, r²SCAN single point, 10 runs (spin-polarised): from 1.8 min (10 atoms, 4×4×4 k-mesh, light settings) to 1.7 h (20 atoms, 32 k-points, light settings) on 16 vCPUs, summing to 2.7 h.", "The learned potential PET-OMat, finite-difference Hessian to precondition DFT's relaxation, 3 runs (10 atoms): 11 to 15 s each on 4 vCPUs, summing to 41 s.", "ABINIT, r²SCAN relaxation, 3 runs (10 atoms, spin-polarised, 2 steps): from 7.5 min (4×4×4 k-mesh) to 30 min (200 k-points) on 16 vCPUs (AMD EPYC), summing to 51 min.", "ABINIT, r²SCAN single point with band energies (10 atoms, 200 k-points, bands at 189 k-points, spin-polarised): 9.0 min on 16 vCPUs (AMD EPYC).", "Together these used 60 vCPU-hours."]}}